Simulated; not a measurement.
{"formula": "Sr6Au2NS", "space_group": "P2_1/c", "property": "Mössbauer parameters", "of": {"nucleus": "197Au"}, "method": {"name": "r²SCAN+rVV10", "program": "dft", "known_error": "Those of linear gold(I) were 11 to 38% too small, and those of square-planar gold(III) up to 1.9 mm/s off, most of all where the measured one is near zero."}, "notes": ["Spin–orbit coupling is left out, which can move the gradients at and beside Au. In our tests it moved some heavy elements' by next to nothing, and Bi's in Bi₂Se₃ by over half.", "The line was fitted to shifts from −1.47 to +2.45 mm/s, so one outside that range may be further off."], "values": {"sites": {"Au": {"isomer_shift_mm_per_s": null, "quadrupole_splitting_mm_per_s": -1.66, "Vzz_1e21_V_per_m2": -14.3, "asymmetry": 0.76, "Vzz_axis": "at 81° to its shortest bond (to Sr)"}}}, "structure": {"cell": {"a": 7.248, "b": 7.848, "c": 12.705, "beta": 123.99}, "sites": [["Sr", "4e", 0.1288, 0.0283, 0.2343], ["Sr", "4e", 0.2258, 0.7109, 0.0545], ["Sr", "4e", 0.3467, 0.1783, 0.0514], ["Au", "4e", 0.2871, 0.0854, 0.7505], ["N", "2a", 0, 0, 0], ["S", "2d", 0.5, 0, 0.5]], "relaxed_in": "r²SCAN+rVV10", "starting_structure": "a calculated one from the Alexandria database"}, "ground_state": {"method": "r²SCAN+rVV10", "program": "dft", "energy_above_hull_meV_per_atom": 95, "magnetic_order": "none"}, "notes_on_the_results": {"notes": ["The parameters are for atoms at rest. Velocities are for the γ ray of 77.3 keV. The splitting has the sign of eQVzz, for the ground level's tabulated quadrupole moment Q of +547 mb (Stone, IAEA, INDC(NDS)-0833, 2021).", "At Au the isomer shift comes out as +6.85 mm/s.", "By Löwdin's projections in the DFT code, Au's d orbitals hold 9.70 electrons, and dxy + dx²−y² − (dxz + dyz)/2 − dz² is 0.00, with z along the axis of Vzz. These counts move charge from anions to cations, so they compare only between sites with like neighbours, and to about 0.03 electron. A positive imbalance makes Vzz more positive, but uneven p orbitals, which aren't counted, often outweigh it.", "The isomer shift is against a source in Pt, from the density at the nucleus by a straight line that is fitted to the measured shifts of 12 sites. It misses those by nearly a fifth of their range, so the shift isn't given as a value."]}, "run_times": {"this_property": ["r²SCAN+rVV10 single point with electric field gradients (20 atoms, 336 k-points): 57 s on 16 vCPUs (Intel Xeon).", "r²SCAN+rVV10 single point with electric field gradients on a coarser k-mesh as a check (20 atoms, 160 k-points): 4.3 min on 4 vCPUs (Intel Xeon).", "r²SCAN+rVV10 single point (20 atoms, 160 k-points): 48 s on 16 vCPUs (Intel Xeon).", "Together these used 45 vCPU-minutes."]}}